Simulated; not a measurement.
{"defect": "interstitial O", "place": "2.7 Å into the amorphous Si₄O₅N₂ from interface 1, Si(001) under Si₄O₅N₂", "stack": "Si₄O₅N₂ on Si(001)", "series": ["interstitial O in a stack of Si₄O₅N₂ on Si(001), by its depth at interface 1, Si(001) under Si₄O₅N₂"], "model": "The clean cell has 236 atoms and is 11.5 × 11.5 Å in the plane. It repeats 18 Å of Si and 11 Å of amorphous Si₄O₅N₂, with no vacuum. In the plane the Si has r²SCAN's lattice constant (a = 5.444 Å). The film is one small, fully bonded network of about 2.4 g/cm³, which stands in for the glass. The channel's atoms with one, two and three bonds to O or N number 4, 4 and 1 at interface 1, and 4, 5 and 3 at interface 2. The cell is one of 48 networks that were annealed by switching bonds under a model of springs, with six H atoms on chosen sorts of site. The learned potential PET-MAD relaxed the lowest, and r²SCAN chose among eight for a low energy, a clean gap, a small field in the channel and a usual density. The cell was aged until 47 anneals and pushes with PET-MAD proposed nothing that r²SCAN put 0.01 eV lower. r²SCAN then relaxed its atoms and its period. A real interface has many local structures, and this is only one.", "method": "Plane-wave PAW DFT in our DFT code, with waves that fade out about a cutoff of 510 eV and end at 561, the one k-point (¼, ¼, ¼) and 0.01 eV of Gaussian smearing. The meta-GGA r²SCAN and the screened hybrid HSE06 each relaxed all the atoms, at a fixed lattice. The learned potential PET-MAD, which knows no charge, relaxed 74 starts near this site and proposed 25 forms. Rough neutral single points, and then the relaxed states' orbitals, suggested which charges could be stable with the Fermi level between about -1.6 and 2.7 eV on HSE06's scale below. No charge past ±4 was tried, nor past ±2 in a cell that differs from the clean one only by an O atom or an added H. r²SCAN relaxed the likeliest forms, and some that were built by rule, with the charge +2, +1, 0, −1 or −2. In each charge that it held, it also relaxed any new form among the lowest two that another learned potential found from those forms and 32 or more distortions. That search had two rounds, whose starts and forms are counted together, repeats included. The second had more and other distortions, and handed up to twice as many forms to r²SCAN. HSE06 relaxed the lowest of them and further starts, with the charge 0, −1 or −2. Each charge's lowest state was then solved again, in every functional, with a free spin and a search for lower electronic states. A charge counts only if it stays at the defect. Its periodic images are removed by this study's own solution of Komsa and Pasquarello's model, with a Gaussian charge and a fitted dipole between layers of calculated permittivity, lined up at the far atoms. As a check, HSE06 relaxed each state again in a cell of twice the area, without that search. A layer's band edges are calculated apart, in the same functional on a k-mesh, and lined up by the potential at its inner atoms. They are the bulk material's, and lack a thin layer's confinement, though a monolayer's are those of the lone sheet. A crystal's have r²SCAN's shift from spin–orbit coupling, which nothing else has, and a glass's lie in the tails of its bands. No energy has vibrations or temperature.", "known_errors": "Against 10 measured levels of dangling bonds at Si and SiC under SiO₂, HSE06 was 0.58 eV off on average (28% of the gap). That failed our check, as it did no better between like cases than predicting no change. On Si its +1/0 levels were on average 0.31 eV too low (28%), and its 0/−1 levels 0.13 eV too high (12%). On SiC those of a C adatom over a second-layer C, which may not be the measured centre, were 2.01 eV too high (62%). Against 46 measured levels of main-group defects in bulk crystals, placed in the middle of such stacks' channels, HSE06 gave a value for 43, and was 0.13 eV off on average (7% of the gap). That missed our marks, but beat predicting no change between like cases. Against 24 measured levels of transition metals placed likewise, HSE06 was 0.18 eV off on average (13% of the gap). That passed our check. Against 9 measured levels in insulators, which are less surely assigned, HSE06 gave a value for 7, and was 0.54 eV off on average (8% of the insulator's calculated gap), mostly too low. That missed our marks, but beat predicting no change between like cases. Against 36 measured valence offsets at insulators, HSE06 was 0.73 eV off on average (36% of their size), mostly too low. That missed our marks, but beat predicting no change between like cases. HSE06's isotropic hyperfine couplings were a median of 22% from 9 measured ones. That missed our marks, but beat predicting no change between like cases. A 4×4 k-mesh moved r²SCAN's formation energies of seven defects by up to 0.03 eV (about 1%) in a stack on Si that is 12 Å wide, and a Si vacancy's by 0.18 eV (about 5%) in one of 11 Å. The search for forms had one round unless the method says two, and it can miss a lower one, above all in a glass. After one round, a harder search put some charge over 0.1 eV lower in r²SCAN in 18 of 70 random defects, by 0.55 eV on average (19% of those formation energies) and up to 1.3. After two, a third round did so in 8 of 50 others, by 0.47 eV on average (23% of those formation energies) and up to 1.0. A state with fewer than two unpaired electrons had our DFT code's light search for lower electronic states, and its standard one lowered none of 180 such states. In 139 defects, VASP's r²SCAN levels on the same structures differed by 0.02 eV on average (0.8% of the first layer's HSE06 gap).", "notes": ["A cell of twice the area moves HSE06's energy of charge −1 by -0.36 eV, so the values aren't converged to better than that.", "The defect may have further levels in its own layer's wider gap, since a charge whose orbital lies in the bands of Si can't be kept on it here."], "conventions": "Edges, levels and orbitals count from each functional's own valence edge of Si, where that layer comes nearest to the defect. A formation energy has the Fermi level there, and exchanges atoms with O₂ molecules. Atoms keep their numbers in the clean stack. The near atoms' places count from the defect's centre, with z across the layers. Each is at its periodic image nearest that, so a bond may cross the cell's edge. An IAO charge is an atom's charge in our DFT code's intrinsic atomic orbitals. A distortion includes any shift of whole layers against each other, which so small a cell can exaggerate.", "band_edges_eV": {"HSE06": {"Si": {"valence": 0.0, "conduction": 1.13}, "amorphous Si₄O₅N₂": {"valence": -2.41, "conduction": 3.59}}, "HISS": {"Si": {"valence": 0.0, "conduction": 1.41}, "amorphous Si₄O₅N₂": {"valence": -2.74, "conduction": 4.12}}, "TASK": {"Si": {"valence": 0.0, "conduction": 1.0}, "amorphous Si₄O₅N₂": {"valence": -2.3, "conduction": 4.32}}, "r²SCAN": {"Si": {"valence": 0.0, "conduction": 0.76}, "amorphous Si₄O₅N₂": {"valence": -2.01, "conduction": 3.02}}, "G₀W₀ from HSE06, in the bulk crystal, on HSE06's scale, with no like correction to the defect's levels": {"known_error": "G₀W₀'s edges aren't shown to be better than the hybrids'. It has no vertex terms or vibrations, its gap of Si is 1.41 eV, or 26% over the 1.12 measured at room temperature, and a start from r²SCAN made seven crystals' gaps 6 to 15% narrower.", "Si": {"valence": -0.55, "conduction": 0.86}}}, "lowest held charges as the Fermi level rises through the gap of Si": {"HSE06": ["0", "−1", "−2"], "HISS": ["0", "−1", "−2"], "TASK": ["−1", "−2"], "r²SCAN": ["−1", "−2"]}, "charge_transition_levels": [{"charges": "0/−1", "eV": {"HSE06": 0.43, "HISS": 0.63, "TASK": -0.23, "r²SCAN": -0.09}, "against Si": {"in the gap": ["HSE06", "HISS"], "under the valence edge": ["TASK", "r²SCAN"]}, "in_HSE06": {"both_charges_can_be_the_lowest": true, "mass_weighted_distortion_angstrom_root_u": 6.2, "note": "The two charges differ in their bonds, so the distortion and any relaxation energy include that rebonding, which may have a barrier.", "from the edges of Si, eV": {"over_valence": 0.43, "under_conduction": 0.7}, "from the edges of amorphous Si₄O₅N₂, eV": {"over_valence": 2.83, "under_conduction": 3.17}, "eV in a cell of twice the area": 0.19}}, {"charges": "−1/−2", "eV": {"HSE06": 0.59, "HISS": 0.95, "TASK": 0.33, "r²SCAN": 0.34}, "against Si": {"in the gap": ["HSE06", "HISS", "TASK", "r²SCAN"]}, "in_HSE06": {"both_charges_can_be_the_lowest": true, "mass_weighted_distortion_angstrom_root_u": 5.1, "note": "The two charges differ in their bonds, so the distortion and any relaxation energy include that rebonding, which may have a barrier.", "from the edges of Si, eV": {"over_valence": 0.59, "under_conduction": 0.53}, "from the edges of amorphous Si₄O₅N₂, eV": {"over_valence": 3.0, "under_conduction": 3.0}, "eV in a cell of twice the area": 0.82}}], "U = E(q+1) + E(q−1) − 2E(q), in eV, by q": {"−1": {"HSE06": 0.17, "HISS": 0.32, "TASK": 0.55, "r²SCAN": 0.43}}, "charge_states": [{"charge": "0", "formation_energy_eV": {"HSE06": 0.2, "HISS": 0.06, "r²SCAN": 0.14}, "in_HSE06": {"net_spin_moment_mu_B": 0, "atoms": [{"atom": "O237", "bonds_angstrom": {"N129": 1.429, "Si169": 1.632}, "bond_angles_degrees": [125.0], "iao_charge": -0.58}, {"atom": "N129", "bonds_angstrom": {"O237": 1.429, "Si171": 1.707, "Si118": 1.718}, "bond_angles_degrees": [92.4, 127.0, 132.4], "iao_charge": -0.69, "iao_charge_in_the_clean_stack": -1.13}, {"atom": "Si169", "bonds_angstrom": {"O224": 1.599, "O237": 1.632, "O206": 1.638, "O223": 1.641}, "bond_angles_degrees": [99.7, 101.7, 104.3, 106.1, 119.0, 127.2], "iao_charge": 1.83, "iao_charge_in_the_clean_stack": 1.75}], "new_bonds_angstrom": {"N129–O237": 1.43, "Si169–O237": 1.63}, "broken_bonds_angstrom": {"N129–Si169": 2.72}, "largest_move_of_a_host_atom_angstrom": {"within 5 Å": 0.59, "beyond": 0.27}, "included_correction_for_periodic_images_eV": 0.0, "near_atoms_angstrom": {"O237": [0.0, 0.0, 0.0], "N129": [-0.54, 1.21, -0.54], "Si169": [0.56, -1.25, -0.89], "Si171": [-1.8, 1.24, 0.61], "O223": [2.07, -0.7, -1.23], "O206": [0.16, -2.53, 0.06], "O212": [-1.16, 1.38, 2.1], "O224": [-0.09, -1.54, -2.32], "O203": [-2.78, 0.01, 0.15], "Si118": [0.32, 2.46, -1.35], "N139": [2.03, 2.2, -1.07], "Si160": [2.92, 0.7, -1.16], "H148": [1.38, 2.85, 1.43], "O185": [-2.65, 2.57, 0.34], "Si176": [-1.05, -3.65, 0.22], "Si165": [-3.7, -0.2, -1.22], "O215": [3.88, 0.52, 0.13]}}, "change of HSE06's formation energy in a cell of twice the area, eV": -0.13, "higher_forms_without_the_electronic_search": {"r²SCAN": [{"eV_higher": 0.72, "net_spin_moment_mu_B": 0, "new_bonds_angstrom": {"Si171–O237": 1.65, "O212–O237": 1.48}, "broken_bonds_angstrom": {"Si171–O212": 2.38}}, {"eV_higher": 0.94, "net_spin_moment_mu_B": 0, "new_bonds_angstrom": {"N138–O237": 1.48, "Si166–O237": 1.61}, "broken_bonds_angstrom": {"N138–Si166": 2.39}}, {"eV_higher": 1.34, "net_spin_moment_mu_B": 0, "new_bonds_angstrom": {"Si164–O237": 1.67, "O204–O237": 1.48}, "broken_bonds_angstrom": {"Si164–O204": 2.31}}]}}, {"charge": "−1", "formation_energy_eV": {"HSE06": 0.63, "HISS": 0.69, "r²SCAN": 0.05}, "in_HSE06": {"net_spin_moment_mu_B": 1, "atoms": [{"atom": "O237", "bonds_angstrom": {"Si169": 1.587, "Si171": 1.723}, "bond_angles_degrees": [136.4], "iao_charge": -0.89}, {"atom": "N129", "bonds_angstrom": {"Si118": 1.686, "Si171": 1.746}, "bond_angles_degrees": [126.2], "iao_charge": -0.84, "iao_charge_in_the_clean_stack": -1.13}, {"atom": "Si169", "bonds_angstrom": {"O237": 1.587, "O224": 1.631, "O206": 1.654, "O223": 1.655}, "bond_angles_degrees": [99.6, 100.1, 101.5, 108.3, 123.5, 126.0], "iao_charge": 1.81, "iao_charge_in_the_clean_stack": 1.75}], "new_bonds_angstrom": {"Si169–O237": 1.59, "Si171–O237": 1.72}, "broken_bonds_angstrom": {"N129–Si169": 2.82}, "largest_move_of_a_host_atom_angstrom": {"within 5 Å": 0.81, "beyond": 0.44}, "hirshfeld_spins": {"N129": 0.67, "O237": 0.11}, "hyperfine_couplings_MHz": [{"atom": "N129", "isotope": "N-14", "isotropic": 24.2, "principal_values": [-13.5, -12.5, 98.7]}, {"atom": "O237", "isotope": "O-17", "isotropic": -14.2, "principal_values": [-56.4, 6.8, 7.0]}, {"atom": "Si118", "isotope": "Si-29", "isotropic": 30.2, "principal_values": [25.2, 31.9, 33.6]}, {"atom": "Si171", "isotope": "Si-29", "isotropic": 32.6, "principal_values": [31.8, 32.6, 33.4]}], "localised_orbitals": [{"eV": 1.63, "spin": "down", "filling": 0.0, "share_on_the_near_atoms": 0.85, "largest_shares": {"N129": 0.59, "O237": 0.1}}], "included_correction_for_periodic_images_eV": 0.14, "near_atoms_angstrom": {"O237": [-0.32, -0.35, 0.41], "Si169": [0.39, -1.25, -0.69], "Si171": [-1.46, 0.95, 0.4], "N129": [-0.74, 1.29, -1.15], "O223": [1.87, -0.59, -1.03], "O212": [-0.89, 1.44, 1.94], "O224": [-0.15, -1.54, -2.2], "O206": [0.2, -2.74, 0.02], "O203": [-2.78, -0.05, 0.07], "Si118": [0.3, 2.57, -1.52], "Si160": [2.8, 0.73, -1.1], "N139": [1.96, 2.26, -1.06], "O185": [-2.44, 2.35, 0.31], "H148": [1.32, 2.93, 1.46], "Si176": [-1.09, -3.72, 0.22], "O215": [3.85, 0.56, 0.13], "Si165": [-3.71, -0.21, -1.23]}}, "change of HSE06's formation energy in a cell of twice the area, eV": -0.36, "higher_forms_without_the_electronic_search": {"HSE06": [{"eV_higher": 0.13, "net_spin_moment_mu_B": 1, "new_bonds_angstrom": {"Si169–O237": 1.66, "Si171–O237": 1.75}}], "r²SCAN": [{"eV_higher": 0.08, "net_spin_moment_mu_B": 1, "new_bonds_angstrom": {"Si169–O237": 1.67, "Si171–O237": 1.76}}, {"eV_higher": 0.54, "net_spin_moment_mu_B": 1, "new_bonds_angstrom": {"Si169–O237": 1.62, "Si171–O237": 1.9}, "broken_bonds_angstrom": {"Si169–O206": 2.85}}, {"eV_higher": 0.65, "net_spin_moment_mu_B": 1, "new_bonds_angstrom": {"Si171–O237": 1.64}}]}}, {"charge": "−2", "formation_energy_eV": {"HSE06": 1.22, "HISS": 1.64, "r²SCAN": 0.39}, "in_HSE06": {"net_spin_moment_mu_B": 0, "atoms": [{"atom": "O237", "bonds_angstrom": {"Si169": 1.657, "Si171": 1.71}, "bond_angles_degrees": [101.5], "iao_charge": -0.95}], "new_bonds_angstrom": {"Si169–O237": 1.66, "Si171–O237": 1.71}, "largest_move_of_a_host_atom_angstrom": {"within 5 Å": 0.7, "beyond": 0.28}, "included_correction_for_periodic_images_eV": 0.51, "near_atoms_angstrom": {"Si169": [0.16, -0.84, -0.69], "O237": [-0.53, -0.58, 0.79], "N129": [-0.46, 0.96, -0.95], "Si171": [-1.43, 0.84, 0.5], "O223": [1.81, -0.52, -0.93], "O206": [0.08, -2.61, -0.25], "O224": [-0.22, -1.3, -2.29], "O212": [-0.89, 1.54, 2.0], "Si118": [0.28, 2.37, -1.42], "O203": [-2.82, -0.09, 0.05], "Si160": [2.79, 0.74, -1.06], "N139": [1.99, 2.28, -1.07], "O185": [-2.42, 2.25, 0.3], "H148": [1.37, 2.91, 1.48], "Si176": [-1.07, -3.65, 0.1], "O215": [3.86, 0.58, 0.15], "Si165": [-3.73, -0.24, -1.25]}}, "change of HSE06's formation energy in a cell of twice the area, eV": -0.13, "higher_forms_without_the_electronic_search": {"r²SCAN": [{"eV_higher": 0.29, "net_spin_moment_mu_B": 0, "new_bonds_angstrom": {"Si155–O237": 1.61, "Si164–O212": 1.73, "Si171–O237": 1.76}, "broken_bonds_angstrom": {"Si155–O212": 2.84}}]}}], "charges_tried_and_not_held": {"r²SCAN": {"+2": "a hole lay in the stack's own filled states, wholly or in part", "+1": "a hole lay in the stack's own filled states, wholly or in part"}}, "agreement_of_the_functionals": {"formation_energies_of_one_sign": "3 of 3"}, "run_times": ["r²SCAN relaxation in our DFT code, 25 runs (236 to 237 atoms): 60 to 1,034 s each on 16 vCPUs (AMD EPYC, AMD EPYC 9755, Intel Xeon, Intel Xeon 6975P-C).", "search of the defect's forms with the learned potential PET-MAD, 2 runs (237 atoms): 582 to 625 s each on 16 vCPUs (Intel Xeon).", "r²SCAN single point with a search for lower states in our DFT code, 4 runs (236 to 237 atoms): 93 to 194 s each on 16 vCPUs (AMD EPYC, Intel Xeon).", "r²SCAN rough single points on the proposed forms in our DFT code, 5 runs (237 atoms): 37 to 529 s each on 16 vCPUs (AMD EPYC, Intel Xeon).", "relaxations with a learned potential, and not DFT, 6 runs (237 atoms): 6 to 11 s each on one shared H100.", "HSE06 relaxation in our DFT code, 5 runs (236 to 237 atoms): 245 to 852 s each on 16 vCPUs (AMD EPYC, Intel Xeon).", "HSE06 single point with a search for lower states in our DFT code (236 atoms): 29 s on one H200.", "HSE06 single point with a search for lower states in our DFT code, 4 runs (237 atoms): 454 to 1,778 s each on 32 vCPUs (AMD EPYC).", "HISS single point with a search for lower states in our DFT code, 3 runs (237 atoms): 646 to 1,636 s each on 32 vCPUs (AMD EPYC, Intel Xeon).", "HISS single point with a search for lower states in our DFT code (236 atoms): 48 s on one H200.", "TASK single point with a search for lower states in our DFT code, 4 runs (236 to 237 atoms): 90 to 238 s each on 16 vCPUs (AMD EPYC, Intel Xeon).", "HSE06 relaxation in our DFT code (472 atoms): 36 s on one H200.", "HSE06 relaxation in our DFT code, 2 runs (473 atoms): 685 to 834 s each on 32 vCPUs (AMD EPYC).", "HSE06 relaxation in our DFT code (473 atoms): 64 s on one H100."]}